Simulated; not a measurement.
{"property": "migration barrier, by several methods", "host": "GaN", "host_structure": "wurtzite", "defect": "interstitial Ti", "charge": 2, "unpaired_electrons": 2, "definition": "The highest point of the lowest path that was found on which the guest can travel without end in at least one direction, counted from the defect's lowest form (a form is a relaxed local minimum), at a fixed charge and spin. As for diffusion in equilibrium, the path needn't pass through that form, though a guest that starts there has to get out of it first. The guest may take a host atom's site while that atom stays beside it (within 3.3 Å for the lowest form, unless the path has a lower one, and about 4.7 Å on the way, or 0.3 Å more in the larger cell). It leaves out the energy to form the defect, and any trapping at others. That path is r²SCAN's, for travel within the (0 0 1) plane. A rough first look in r²SCAN tried the charges +4, +3 and +2. This one was taken as the lowest of those over part of the gap. It needn't be the stable one at a given Fermi level.", "in_every_method": "The structures are r²SCAN's, in fixed supercells on the host's r²SCAN lattice, and the other methods' values are at those. A method shares the doubts of those that it builds on. There is no zero-point, thermal or spin–orbit term, and the two functionals have no added dispersion term. The number of unpaired electrons is held. A charged cell has a uniform background, and no correction, which would nearly cancel in a barrier.", "check_against_measurements": "Only the two functionals were set against measurements of anything like this defect. The search can miss a lower form or path, which no later method would mend, and a measured barrier can include trapping or be along a harder direction.", "methods": [{"method": "r²SCAN", "program": "dft", "how": "Plane-wave PAW DFT, on the host's r²SCAN lattice, with the supercell fixed and all atoms free. Forms were relaxed from many starts and joined by climbing-image elastic bands, in r²SCAN at 420 eV, in 96 sites with one mean-value k-point. The search then went on from its low forms and hops in 300 sites with one mean-value k-point. In all it took 168 relaxations and 130 bands in r²SCAN. r²SCAN's barrier is from single points on the deciding structures, at 520 eV with 2×2×2 k-points. Those runs were made earlier, and aren't among the times below.", "known_error": "It missed 10 loosely measured barriers of interstitials, most in nitrides, by 0.43 eV on average (at worst 1.15 too low).", "doubts": ["Some of these results are doubtful; see the notes after them."], "barrier_eV": 1.94, "notes_on_the_results": {"doubts": ["If the spin changes on the way, to 0 unpaired electrons, the barrier in r²SCAN could be as low as 1.26 eV. The crossing between the spins wasn't calculated.", "If the spin changes on the way, to 0 unpaired electrons, the barrier in HSE06 could be as low as 1.52 eV. The crossing between the spins wasn't calculated. That was in the earlier runs, in which HSE06 also relaxed the structures."]}}, {"method": "HSE06", "program": "dft", "how": "r²SCAN's value, plus the change from r²SCAN to HSE06 in self-consistent single points, in 96 sites at 520 eV with one mean-value k-point.", "known_error": "With its own structures it did about as well as r²SCAN on those.", "barrier_eV": 2.09}, {"method": "RPA+ on r²SCAN's orbitals", "program": "dft", "how": "r²SCAN's value, plus the change from r²SCAN to exact exchange with random-phase correlation and a local short-range correction, evaluated once on r²SCAN's orbitals. That is for the whole cell of 96 sites at 500 eV, without the cores' correlation, at the one k-point (½, ½, 0).", "known_error": "It wasn't checked on this sort of defect, and was no nearer than r²SCAN to other guests' measured barriers. Another k-point moved its change by up to 0.24 eV in a test with a small gap, and by 0.03 or less in four others.", "barrier_eV": 2.13, "each_run_with_its_scf": ["40.5 minutes on 32 vCPUs, with 37 GiB", "43.2 minutes on 32 vCPUs, with 37 GiB"]}, {"method": "RPA+ on HSE06's orbitals", "program": "dft", "how": "HSE06's value, plus the change from HSE06 to exact exchange with random-phase correlation and a local short-range correction, evaluated once on HSE06's orbitals. That is for the whole cell of 96 sites at 500 eV, without the cores' correlation, at the one k-point (½, ½, 0).", "known_error": "It wasn't checked on this sort of defect, and was no nearer than r²SCAN to other guests' measured barriers. Other k-points moved its change by up to 0.05 eV in five hops in Si and Ge.", "barrier_eV": 2.18, "each_run_with_its_scf": ["58.6 minutes on 60 vCPUs, with 50 GiB", "54.7 minutes on 60 vCPUs, with 50 GiB"]}, {"method": "CCSD(T) embedded in RPA+", "program": "dft", "how": "The value in RPA+ on HSE06's orbitals, plus the change when coupled cluster with singles, doubles and perturbative triples replaces it for a region around the defect, in the same cell and at the same k-point. It keeps about 8 to 11 virtual natural orbitals for each occupied one, with an MP2 correction for more. The rest of the crystal stays in RPA+.", "known_error": "It wasn't checked on this sort of defect, and was no nearer than r²SCAN to other guests' measured barriers. A larger region or more virtual orbitals moved it by up to 0.03 eV in five simple closed-shell hops.", "why_null": "It wasn't run, since a region of whole shells, with all the nearest neighbours of the atoms that change, would have over about 33 occupied orbitals, the limit that was set for these machines' memory.", "barrier_eV": null}], "structures": {"about": "r²SCAN's places in the smaller cell, in Å, of the atoms near the change, at the minimum and then at the saddle, where like atoms are paired by nearness. The saddle needn't lie beside the minimum, so the arrows needn't show a single hop, and an atom's periodic image may be nearer to the guest than the place that is shown.", "unit_cell_ang": [[3.183, 0.0, 0.0], [-1.591, 2.757, 0.0], [0.0, 0.0, 5.183]], "supercell_ang": [[0.0, 0.0, -10.367], [9.549, -5.513, 0.0], [-9.549, -5.513, 0.0]], "atoms": ["Ti 0.00 0.00 0.00 → -0.20 1.07 0.39", "Ga 0.00 1.94 1.79 → 0.53 2.28 2.22", "N 0.00 1.84 3.70 → 0.06 1.89 3.94", "N -1.59 0.92 1.07 → -1.97 0.71 0.87", "N 0.00 3.70 1.06 → 0.06 3.72 1.08", "N 0.00 1.81 -1.50 → -0.05 1.80 -1.46", "N 1.59 0.92 1.07 → 1.69 0.97 1.11", "N 0.00 -1.83 1.07 → -0.01 -1.77 1.06", "Ga -1.81 1.04 -1.06 → -1.99 0.76 -1.18", "Ga 1.81 1.04 -1.06 → 1.79 0.83 -1.05", "Ga 0.00 -2.09 -1.05 → 0.00 -1.83 -0.90", "N -1.57 -0.91 -1.50 → -1.63 -1.03 -1.62", "N 1.57 -0.91 -1.50 → 1.62 -0.99 -1.56", "Ga -1.68 -0.97 1.79 → -1.70 -1.01 1.72", "Ga 1.68 -0.97 1.79 → 1.62 -0.92 1.74", "Ga 1.60 4.60 1.71 → 1.66 4.71 1.70", "Ga 0.00 3.70 4.32 → -0.01 3.78 4.46", "Ga 1.60 0.92 4.31 → 1.67 0.88 4.42", "Ga 3.20 1.84 1.71 → 3.31 1.86 1.73", "N 1.59 4.59 3.65 → 1.59 4.60 3.67", "Ga 0.00 3.67 -0.88 → 0.00 3.71 -0.90", "N 3.18 1.84 3.65 → 3.20 1.84 3.68", "Ga -1.60 4.60 1.71 → -1.59 4.59 1.72", "Ga -1.60 0.92 4.32 → -1.61 0.92 4.30", "Ga -3.20 1.84 1.71 → -3.27 1.84 1.69", "N 3.18 3.67 1.06 → 3.19 3.69 1.07"]}, "run_times": ["r²SCAN single point, in the DFT code, 2 runs (97 atoms): 20 to 23 s each on 16 vCPUs (AMD EPYC).", "HSE06 single point, in the DFT code, 2 runs (97 atoms): 142 to 149 s each on 16 vCPUs (AMD EPYC).", "RPA+ single point on r²SCAN's orbitals, in the DFT code, 2 runs (97 atoms): 2,431 to 2,594 s each on 32 vCPUs (AMD EPYC).", "RPA+ single point on HSE06's orbitals, in the DFT code, 2 runs (97 atoms): 3,284 to 3,521 s each on 60 vCPUs (Intel Xeon)."]}